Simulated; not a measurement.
{"formula": "SrAl2H2", "space_group": "P-3m1", "property": "shifts of the vibrations at Γ with pressure", "method": {"name": "harmonic modes at Γ, from force constants by perturbation theory in r²SCAN, in cells with 2% less and more volume, with the shape and atoms relaxed", "program": "The DFT code, with our own scripts for the modes and their slopes", "known_error": "In our only test on a metal, Sb, the slope was nearly twice the measured one, while in 14 insulators without moments, half of 62 measured slopes, all under 10 cm⁻¹ per GPa, were met within 0.4."}, "notes": ["A Grüneisen parameter is −d ln ν/d ln V, and a slope is that times the frequency over the bulk modulus, both at zero pressure and 0 K.", "In our tests, two codes' Grüneisen parameters differed by up to 0.15 for lines above 170 cm⁻¹, and mostly by up to 0.4 for those from 90 to 150, and none under 90 was compared. For a line near 90 cm⁻¹ that pressure softens fast, they were −5.9 and −4.4.", "In our tests on 20 non-magnetic metals in r²SCAN, 1.5 times the k-points along each axis changed the highest line's Grüneisen parameter by 3% or less in 18, and by 10 and 14% in the other two.", "The k-points can move a metal's low modes far: in our tests a denser mesh raised one by half in one metal, and made a large imaginary one real in another."], "caution": "Some of these results are doubtful; see the notes after them.", "values": {"highest_mode_slope_cm-1_per_GPa": 3.7, "highest_mode_gruneisen_parameter": 0.11, "least_gruneisen_parameter_of_modes_from_50_cm-1": 0.02, "modes": [{"frequency_cm-1": 138, "symmetry": "A2u", "allowed_in": "infrared", "gruneisen_parameter": 2.6, "slope_cm-1_per_GPa": 8.4, "kinetic_energy_and_motion": "Al 59%, Sr 39%; shifts AlH groups"}, {"frequency_cm-1": 140, "symmetry": "Eu", "allowed_in": "infrared", "gruneisen_parameter": 2.1, "slope_cm-1_per_GPa": 7.0, "kinetic_energy_and_motion": "Al 61%, Sr 39%; shifts AlH groups"}, {"frequency_cm-1": 273, "symmetry": "A1g", "allowed_in": "Raman", "gruneisen_parameter": 0.02, "slope_cm-1_per_GPa": 0.1, "kinetic_energy_and_motion": "Al 98%; shifts AlH groups"}, {"frequency_cm-1": 367, "symmetry": "Eg", "allowed_in": "Raman", "gruneisen_parameter": 1.0, "slope_cm-1_per_GPa": 8.7, "kinetic_energy_and_motion": "Al 100%; shifts AlH groups"}, {"frequency_cm-1": 563, "symmetry": "Eu", "allowed_in": "infrared", "gruneisen_parameter": 1.28, "slope_cm-1_per_GPa": 17.1, "kinetic_energy_and_motion": "H 98%; turns AlH groups"}, {"frequency_cm-1": 772, "symmetry": "Eg", "allowed_in": "Raman", "gruneisen_parameter": 0.82, "slope_cm-1_per_GPa": 15.0, "kinetic_energy_and_motion": "H 100%; turns AlH groups"}, {"frequency_cm-1": 1397, "symmetry": "A2u", "allowed_in": "infrared", "gruneisen_parameter": 0.16, "slope_cm-1_per_GPa": 5.2, "kinetic_energy_and_motion": "H 96%; stretches Al–H"}, {"frequency_cm-1": 1474, "symmetry": "A1g", "allowed_in": "Raman", "gruneisen_parameter": 0.11, "slope_cm-1_per_GPa": 3.7, "kinetic_energy_and_motion": "H 98%; stretches Al–H"}], "bulk_modulus_GPa": 42, "percent_change_of_axes_for_1_percent_of_volume": {"a": 0.21, "c": 0.58}}, "structure": {"cell": {"a": 4.52, "c": 4.77}, "sites": [["Sr", "1a", 0, 0, 0], ["Al", "2d", "1/3", "2/3", 0.4592], ["H", "2d", "1/3", "2/3", 0.1031]], "relaxed_in": "r²SCAN", "starting_structure": "a measured one, of the deuterated compound, from the Crystallography Open Database"}, "ground_state": {"method": "r²SCAN", "program": "dft", "energy_above_hull_meV_per_atom": 29, "magnetic_order": "none"}, "notes_on_the_results": {"notes": ["If it's really a metal, free electrons largely hide the infrared lines.", "A separate calculation of its harmonic spectrum, by frozen waves, found no imaginary mode at its own wavevectors."]}, "run_times": {"this_property": ["r²SCAN relaxation in a fixed cell, 5 runs (5 atoms, 1,152 k-points): from 3 s (2 steps) to 9 s (3 steps) on 16 vCPUs, summing to 31 s.", "r²SCAN DFPT Γ-point phonons with their ground state, 3 runs (5 atoms, 1,152 k-points): 37 to 60 s each on 16 vCPUs (Intel Xeon), summing to 2.5 min.", "Together these used 47 vCPU-minutes."]}}